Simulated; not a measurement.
{"formula": "ZrAu2Zn8", "space_group": "Immm", "property": "orbital make-up of the electronic states", "method": {"name": "r²SCAN, with Löwdin's projections of the states", "program": "our DFT code", "known_error": "In our tests on 61 crystals, our DFT code and VASP agreed within 0.05 eV on a centre and 1 point on a share nine times in ten, but another choice of orbitals often changes a share by 10 to 60% of itself, and typically moves a centre by 0.1 eV, or by 0.3 for an early metal's d and 0.7 for a metal's p."}, "notes": ["Our DFT code projects the states on free atoms' orbitals, made orthogonal by Löwdin's method, and our own script averages over energy, so counts and shares are approximate.", "A shell's centre is the mean energy of the middle 80% of its filled states, over all its element's atoms, and its marks are the means around their 10% and 90% points. Its count includes its share of the bonds, so a formally empty shell has one too.", "In our tests against measurement (in arXiv:1505.05245 and arXiv:2007.11150), r²SCAN put the d states of Zn and Cd 1.6 to 3.2 eV too high.", "Energies are from the Fermi level, and states are counted down to −12 eV, or −17 for Zr 4d and Zn 3d. A shell may have gaps between its marks, so its centre is a mean and needn't be a level. Weight in a distant band can pull a mark far out, and the centre too.", "Densities of states are of both spins, and are converged to about 5%, except beside narrow peaks and in dips. Those at the Fermi level are averaged over about 0.1 eV, so beside a steep edge they take in its tail.", "These states are calculated without spin–orbit coupling, which would split Au 5d."], "caution": "Some of these results are doubtful; see the notes after them.", "values": {"filled_shells": {"Zr 4d": {"electrons_per_atom": 4.0, "centre_eV": -2.19, "lower_mark_eV": -6.5, "upper_mark_eV": -0.3}, "Au 5d": {"electrons_per_atom": 9.7, "centre_eV": -5.17, "lower_mark_eV": -6.8, "upper_mark_eV": -3.9}, "Zn 3d": {"electrons_per_atom": 10.0, "centre_eV": -7.78, "lower_mark_eV": -8.3, "upper_mark_eV": -7.2}}, "states_at_the_fermi_level_per_eV_per_atom": 0.26, "mean_states_per_eV_per_atom_in_ranges_from_the_fermi_level": {"−1.5 to 0 eV": 0.33, "−0.3 to 0 eV": 0.28, "0 to 0.3 eV": 0.24, "0 to 1.5 eV": 0.34}, "shares_at_the_fermi_level_percent": {"Zr 4d": 36, "Au 5d": 5, "Zn 3d": 2, "the rest": 57}, "states_at_the_fermi_level_per_eV_per_atom_of_its_element": {"Zr 4d": 1.04, "Au 5d": 0.075, "Zn 3d": 0.007}}, "structure": {"cell": {"a": 4.439, "b": 7.305, "c": 10.93}, "sites": [["Zr", "2a", 0, 0, 0], ["Au", "4h", 0, 0.2136, 0.5], ["Zn", "4i", 0, 0, 0.2824], ["Zn", "4j", 0.5, 0, 0.1624], ["Zn", "8l", 0, 0.3232, 0.1331]], "relaxed_in": "r²SCAN", "starting_structure": "a calculated one from the Alexandria database"}, "ground_state": {"method": "r²SCAN", "program": "our DFT code", "energy_above_hull_meV_per_atom": 75, "magnetic_order": "none"}, "notes_on_the_results": {"notes": ["Within 1.5 eV of the Fermi level the density of states, per eV and atom and averaged over about 0.1 eV, is highest (0.48) at +1.30 eV. Within 1.5 eV of the Fermi level it is lowest (0.23) at +0.25 eV.", "The rest of the states lies in shells that aren't named, such as most elements' outer s, or in no orbital, as between the atoms. At the Fermi level it is so large that the named shells are a poor description. Most metals' empty p shells aren't projected on, so their neighbours' counts and shares take in part of that weight."]}, "run_times": {"this_property": ["Our DFT code, r²SCAN single point with density of states (11 atoms, 9×9×9 k-mesh, 17×17×17 k-mesh for the density of states): 53 s on 16 vCPUs (AMD EPYC)."]}}